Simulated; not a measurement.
{"series": "A molecule breaks one of a surface atom's bonds (the etchant: HF; the surface: Ge(100)-(2×1), with one H on each dimer atom; the site: 1; the bond: to *GeH (a dimer bond); the atom's end groups: F; the atom's bonds to the solid: 3)", "what_changes": "the proton's relay", "about": "These values are gathered from the members' own records, and the series may have further members that aren't given here. A pair of members is compared in the methods that have both. The methods disagree on it if two put it in opposite orders, each by more than any stated margin, and it's otherwise too close to tell if one is within that margin. Signs are counted likewise. A percentage is null where the mean size is within the margin. Agreement between methods doesn't show that they're right.", "quantities": [{"quantity": "the barrier from the lowest earlier minimum on the surface to the saddle, in eV", "methods_and_checks": ["Plane-wave PAW DFT on slabs in VASP 6.6.1, with no zero-point terms. A learned potential proposed the structures, r²SCAN+rVV10 converged them, and any other method is a single point on those. Where 17 saddles from the same search were set against experiments, mostly for small molecules on silicon and metals, r²SCAN+rVV10's energy from the gas was off by 0.38 eV on average (70% of their mean size), and too low in 16. Against seven measured activation energies of eliminations from silanes, halodisilanes and germanes in the gas, r²SCAN+rVV10 with zero-point terms was off by 0.18 eV on average (8%), and missed our mark on the changes between like reactions (0.28 eV off, or about 100% of their mean size). On those molecules ωB97M-V (7%) and CCSD(T) (5%) met our marks. The highest step of one atom's removal didn't predict the measured activation energies of eight whole etches of Si and SiO₂, and missed our mark. Three of those, all by halogens or their atoms, had a stage for which no path to a stable product was found, and the other five were off by 0.8 eV on average (about 80%). These checks, and any counts of repeated searches, are from calculations in our DFT code, another code. The quickest 26 of 28 steps that were searched afresh in both codes had the same sort of outcome, though in one a search found only a part of the path. Their r²SCAN+rVV10 barriers and other energies differed by a mean 0.018 eV (under 2%), and by at most 0.05 eV but for two reaction energies (0.13 and 0.28 eV), whose searches probably found different products. The other 2 weren't compared. RPBE has no dispersion term, so can put a state that dispersion binds, as it does a large adsorbed molecule, far too high. The methods' agreement is therefore also counted without it. A value “on a cluster” is a hybrid's on the slab, corrected to the named method on a cluster that is cut from it, and so isn't independent of that hybrid's."], "members": [{"member": "HF", "note": "Its own record lists a doubt.", "r²SCAN+rVV10": 1.59, "HSE06-D3(BJ)": 1.73, "rev-vdW-DF2": 1.47, "RPBE": 1.65, "ωB97M-V on a cluster": 1.79}, {"member": "H₂O", "r²SCAN+rVV10": 1.36, "HSE06-D3(BJ)": 1.46, "rev-vdW-DF2": 1.27, "RPBE": 1.36, "ωB97M-V on a cluster": 1.46}, {"member": "NH₃", "r²SCAN+rVV10": 0.84, "HSE06-D3(BJ)": 0.9, "rev-vdW-DF2": 0.79, "RPBE": 0.85, "ωB97M-V on a cluster": 0.9}, {"member": "none", "r²SCAN+rVV10": 1.47, "HSE06-D3(BJ)": 1.55, "rev-vdW-DF2": 1.34, "RPBE": 1.38, "ωB97M-V on a cluster": 1.61}], "agreement": {"margin": 0.03, "all methods but RPBE and ωB97M-V on a cluster": {"on_each_member's_sign": {"agree": 4, "disagree": 0}, "on_each_pair's_order": {"agree": 6, "disagree": 0}}, "all methods": {"on_each_member's_sign": {"agree": 4, "disagree": 0}, "on_each_pair's_order": {"agree": 5, "disagree": 0, "too_close_to_tell": 1}}, "HSE06-D3(BJ) against r²SCAN+rVV10": {"on_each_member's_sign": {"agree": 4, "disagree": 0}, "on_each_pair's_order": {"agree": 6, "disagree": 0}, "mean_difference": 0.095, "mean_absolute_difference_as_percent_of_the_mean_size": 7.2, "mean_absolute_difference_in_changes_between_members_as_percent_of_their_mean_size": 11.0}, "rev-vdW-DF2 against r²SCAN+rVV10": {"on_each_member's_sign": {"agree": 4, "disagree": 0}, "on_each_pair's_order": {"agree": 6, "disagree": 0}, "mean_difference": -0.0975, "mean_absolute_difference_as_percent_of_the_mean_size": 7.4, "mean_absolute_difference_in_changes_between_members_as_percent_of_their_mean_size": 11.4}, "RPBE against r²SCAN+rVV10": {"on_each_member's_sign": {"agree": 4, "disagree": 0}, "on_each_pair's_order": {"agree": 5, "disagree": 0, "too_close_to_tell": 1}, "mean_difference": -0.005, "mean_absolute_difference_as_percent_of_the_mean_size": 3.0, "mean_absolute_difference_in_changes_between_members_as_percent_of_their_mean_size": 19.5}, "ωB97M-V on a cluster against r²SCAN+rVV10": {"on_each_member's_sign": {"agree": 4, "disagree": 0}, "on_each_pair's_order": {"agree": 6, "disagree": 0}, "mean_difference": 0.125, "mean_absolute_difference_as_percent_of_the_mean_size": 9.5, "mean_absolute_difference_in_changes_between_members_as_percent_of_their_mean_size": 19.5}}}, {"quantity": "the largest rise on the whole way from the reactants to the products, any desorption included, in eV", "methods_and_checks": ["Plane-wave PAW DFT on slabs in VASP 6.6.1, with no zero-point terms. A learned potential proposed the structures, r²SCAN+rVV10 converged them, and any other method is a single point on those. Where 17 saddles from the same search were set against experiments, mostly for small molecules on silicon and metals, r²SCAN+rVV10's energy from the gas was off by 0.38 eV on average (70% of their mean size), and too low in 16. Against seven measured activation energies of eliminations from silanes, halodisilanes and germanes in the gas, r²SCAN+rVV10 with zero-point terms was off by 0.18 eV on average (8%), and missed our mark on the changes between like reactions (0.28 eV off, or about 100% of their mean size). On those molecules ωB97M-V (7%) and CCSD(T) (5%) met our marks. The highest step of one atom's removal didn't predict the measured activation energies of eight whole etches of Si and SiO₂, and missed our mark. Three of those, all by halogens or their atoms, had a stage for which no path to a stable product was found, and the other five were off by 0.8 eV on average (about 80%). These checks, and any counts of repeated searches, are from calculations in our DFT code, another code. The quickest 26 of 28 steps that were searched afresh in both codes had the same sort of outcome, though in one a search found only a part of the path. Their r²SCAN+rVV10 barriers and other energies differed by a mean 0.018 eV (under 2%), and by at most 0.05 eV but for two reaction energies (0.13 and 0.28 eV), whose searches probably found different products. The other 2 weren't compared. RPBE has no dispersion term, so can put a state that dispersion binds, as it does a large adsorbed molecule, far too high. The methods' agreement is therefore also counted without it. A value “on a cluster” is a hybrid's on the slab, corrected to the named method on a cluster that is cut from it, and so isn't independent of that hybrid's."], "members": [{"member": "HF", "note": "Its own record lists a doubt.", "r²SCAN+rVV10": 1.59, "HSE06-D3(BJ)": 1.73, "rev-vdW-DF2": 1.47, "RPBE": 1.65, "ωB97M-V on a cluster": 1.79}, {"member": "H₂O", "r²SCAN+rVV10": 1.36, "HSE06-D3(BJ)": 1.46, "rev-vdW-DF2": 1.27, "RPBE": 1.36, "ωB97M-V on a cluster": 1.46}, {"member": "NH₃", "r²SCAN+rVV10": 0.84, "HSE06-D3(BJ)": 0.9, "rev-vdW-DF2": 0.79, "RPBE": 0.85, "ωB97M-V on a cluster": 0.9}, {"member": "none", "r²SCAN+rVV10": 1.47, "HSE06-D3(BJ)": 1.55, "rev-vdW-DF2": 1.34, "RPBE": 1.38, "ωB97M-V on a cluster": 1.61}], "agreement": {"margin": 0.03, "all methods but RPBE and ωB97M-V on a cluster": {"on_each_member's_sign": {"agree": 4, "disagree": 0}, "on_each_pair's_order": {"agree": 6, "disagree": 0}}, "all methods": {"on_each_member's_sign": {"agree": 4, "disagree": 0}, "on_each_pair's_order": {"agree": 5, "disagree": 0, "too_close_to_tell": 1}}, "HSE06-D3(BJ) against r²SCAN+rVV10": {"on_each_member's_sign": {"agree": 4, "disagree": 0}, "on_each_pair's_order": {"agree": 6, "disagree": 0}, "mean_difference": 0.095, "mean_absolute_difference_as_percent_of_the_mean_size": 7.2, "mean_absolute_difference_in_changes_between_members_as_percent_of_their_mean_size": 11.0}, "rev-vdW-DF2 against r²SCAN+rVV10": {"on_each_member's_sign": {"agree": 4, "disagree": 0}, "on_each_pair's_order": {"agree": 6, "disagree": 0}, "mean_difference": -0.0975, "mean_absolute_difference_as_percent_of_the_mean_size": 7.4, "mean_absolute_difference_in_changes_between_members_as_percent_of_their_mean_size": 11.4}, "RPBE against r²SCAN+rVV10": {"on_each_member's_sign": {"agree": 4, "disagree": 0}, "on_each_pair's_order": {"agree": 5, "disagree": 0, "too_close_to_tell": 1}, "mean_difference": -0.005, "mean_absolute_difference_as_percent_of_the_mean_size": 3.0, "mean_absolute_difference_in_changes_between_members_as_percent_of_their_mean_size": 19.5}, "ωB97M-V on a cluster against r²SCAN+rVV10": {"on_each_member's_sign": {"agree": 4, "disagree": 0}, "on_each_pair's_order": {"agree": 6, "disagree": 0}, "mean_difference": 0.125, "mean_absolute_difference_as_percent_of_the_mean_size": 9.5, "mean_absolute_difference_in_changes_between_members_as_percent_of_their_mean_size": 19.5}}}, {"quantity": "the saddle's energy from the gas, in eV", "methods_and_checks": ["Plane-wave PAW DFT on slabs in VASP 6.6.1, with no zero-point terms. A learned potential proposed the structures, r²SCAN+rVV10 converged them, and any other method is a single point on those. Where 17 saddles from the same search were set against experiments, mostly for small molecules on silicon and metals, r²SCAN+rVV10's energy from the gas was off by 0.38 eV on average (70% of their mean size), and too low in 16. Against seven measured activation energies of eliminations from silanes, halodisilanes and germanes in the gas, r²SCAN+rVV10 with zero-point terms was off by 0.18 eV on average (8%), and missed our mark on the changes between like reactions (0.28 eV off, or about 100% of their mean size). On those molecules ωB97M-V (7%) and CCSD(T) (5%) met our marks. The highest step of one atom's removal didn't predict the measured activation energies of eight whole etches of Si and SiO₂, and missed our mark. Three of those, all by halogens or their atoms, had a stage for which no path to a stable product was found, and the other five were off by 0.8 eV on average (about 80%). These checks, and any counts of repeated searches, are from calculations in our DFT code, another code. The quickest 26 of 28 steps that were searched afresh in both codes had the same sort of outcome, though in one a search found only a part of the path. Their r²SCAN+rVV10 barriers and other energies differed by a mean 0.018 eV (under 2%), and by at most 0.05 eV but for two reaction energies (0.13 and 0.28 eV), whose searches probably found different products. The other 2 weren't compared. RPBE has no dispersion term, so can put a state that dispersion binds, as it does a large adsorbed molecule, far too high. The methods' agreement is therefore also counted without it. A value “on a cluster” is a hybrid's on the slab, corrected to the named method on a cluster that is cut from it, and so isn't independent of that hybrid's."], "members": [{"member": "HF", "note": "Its own record lists a doubt.", "r²SCAN+rVV10": 0.61, "HSE06-D3(BJ)": 0.87, "rev-vdW-DF2": 0.59, "RPBE": 1.24, "ωB97M-V on a cluster": 0.93}, {"member": "H₂O", "r²SCAN+rVV10": 0.24, "HSE06-D3(BJ)": 0.48, "rev-vdW-DF2": 0.26, "RPBE": 1.13, "ωB97M-V on a cluster": 0.52}, {"member": "NH₃", "r²SCAN+rVV10": -0.42, "HSE06-D3(BJ)": -0.22, "rev-vdW-DF2": -0.4, "RPBE": 0.48, "ωB97M-V on a cluster": -0.14}, {"member": "none", "r²SCAN+rVV10": 0.91, "HSE06-D3(BJ)": 1.07, "rev-vdW-DF2": 0.83, "RPBE": 1.16, "ωB97M-V on a cluster": 1.12}], "agreement": {"margin": 0.03, "all methods but RPBE and ωB97M-V on a cluster": {"on_each_member's_sign": {"agree": 4, "disagree": 0}, "on_each_pair's_order": {"agree": 6, "disagree": 0}}, "all methods": {"on_each_member's_sign": {"agree": 3, "disagree": 1}, "on_each_pair's_order": {"agree": 4, "disagree": 1, "too_close_to_tell": 1}}, "HSE06-D3(BJ) against r²SCAN+rVV10": {"on_each_member's_sign": {"agree": 4, "disagree": 0}, "on_each_pair's_order": {"agree": 6, "disagree": 0}, "mean_difference": 0.215, "mean_absolute_difference_as_percent_of_the_mean_size": 39.4, "mean_absolute_difference_in_changes_between_members_as_percent_of_their_mean_size": 7.8}, "rev-vdW-DF2 against r²SCAN+rVV10": {"on_each_member's_sign": {"agree": 4, "disagree": 0}, "on_each_pair's_order": {"agree": 6, "disagree": 0}, "mean_difference": -0.015, "mean_absolute_difference_as_percent_of_the_mean_size": 6.4, "mean_absolute_difference_in_changes_between_members_as_percent_of_their_mean_size": 7.8}, "RPBE against r²SCAN+rVV10": {"on_each_member's_sign": {"agree": 3, "disagree": 1}, "on_each_pair's_order": {"agree": 4, "disagree": 1, "too_close_to_tell": 1}, "mean_difference": 0.667, "mean_absolute_difference_as_percent_of_the_mean_size": 122.5, "mean_absolute_difference_in_changes_between_members_as_percent_of_their_mean_size": 50.7}, "ωB97M-V on a cluster against r²SCAN+rVV10": {"on_each_member's_sign": {"agree": 4, "disagree": 0}, "on_each_pair's_order": {"agree": 6, "disagree": 0}, "mean_difference": 0.273, "mean_absolute_difference_as_percent_of_the_mean_size": 50.0, "mean_absolute_difference_in_changes_between_members_as_percent_of_their_mean_size": 7.6}}}, {"quantity": "the adsorption energy, in eV", "methods_and_checks": ["Plane-wave PAW DFT on slabs in VASP 6.6.1, with no zero-point terms. A learned potential proposed the structures, r²SCAN+rVV10 converged them, and any other method is a single point on those. Where 17 saddles from the same search were set against experiments, mostly for small molecules on silicon and metals, r²SCAN+rVV10's energy from the gas was off by 0.38 eV on average (70% of their mean size), and too low in 16. Against seven measured activation energies of eliminations from silanes, halodisilanes and germanes in the gas, r²SCAN+rVV10 with zero-point terms was off by 0.18 eV on average (8%), and missed our mark on the changes between like reactions (0.28 eV off, or about 100% of their mean size). On those molecules ωB97M-V (7%) and CCSD(T) (5%) met our marks. The highest step of one atom's removal didn't predict the measured activation energies of eight whole etches of Si and SiO₂, and missed our mark. Three of those, all by halogens or their atoms, had a stage for which no path to a stable product was found, and the other five were off by 0.8 eV on average (about 80%). These checks, and any counts of repeated searches, are from calculations in our DFT code, another code. The quickest 26 of 28 steps that were searched afresh in both codes had the same sort of outcome, though in one a search found only a part of the path. Their r²SCAN+rVV10 barriers and other energies differed by a mean 0.018 eV (under 2%), and by at most 0.05 eV but for two reaction energies (0.13 and 0.28 eV), whose searches probably found different products. The other 2 weren't compared. RPBE has no dispersion term, so can put a state that dispersion binds, as it does a large adsorbed molecule, far too high. The methods' agreement is therefore also counted without it. A value “on a cluster” is a hybrid's on the slab, corrected to the named method on a cluster that is cut from it, and so isn't independent of that hybrid's."], "members": [{"member": "HF", "note": "Its own record lists a doubt.", "r²SCAN+rVV10": -0.98, "HSE06-D3(BJ)": -0.86, "rev-vdW-DF2": -0.88, "RPBE": -0.41, "ωB97M-V on a cluster": -0.86}, {"member": "H₂O", "r²SCAN+rVV10": -1.12, "HSE06-D3(BJ)": -0.98, "rev-vdW-DF2": -1.01, "RPBE": -0.23, "ωB97M-V on a cluster": -0.94}, {"member": "NH₃", "r²SCAN+rVV10": -1.26, "HSE06-D3(BJ)": -1.13, "rev-vdW-DF2": -1.19, "RPBE": -0.37, "ωB97M-V on a cluster": -1.04}, {"member": "none", "r²SCAN+rVV10": -0.56, "HSE06-D3(BJ)": -0.49, "rev-vdW-DF2": -0.52, "RPBE": -0.22, "ωB97M-V on a cluster": -0.49}], "agreement": {"margin": 0.03, "all methods but RPBE and ωB97M-V on a cluster": {"on_each_member's_sign": {"agree": 4, "disagree": 0}, "on_each_pair's_order": {"agree": 6, "disagree": 0}}, "all methods": {"on_each_member's_sign": {"agree": 4, "disagree": 0}, "on_each_pair's_order": {"agree": 3, "disagree": 2, "too_close_to_tell": 1}}, "HSE06-D3(BJ) against r²SCAN+rVV10": {"on_each_member's_sign": {"agree": 4, "disagree": 0}, "on_each_pair's_order": {"agree": 6, "disagree": 0}, "mean_difference": 0.115, "mean_absolute_difference_as_percent_of_the_mean_size": 11.7, "mean_absolute_difference_in_changes_between_members_as_percent_of_their_mean_size": 9.8}, "rev-vdW-DF2 against r²SCAN+rVV10": {"on_each_member's_sign": {"agree": 4, "disagree": 0}, "on_each_pair's_order": {"agree": 6, "disagree": 0}, "mean_difference": 0.08, "mean_absolute_difference_as_percent_of_the_mean_size": 8.2, "mean_absolute_difference_in_changes_between_members_as_percent_of_their_mean_size": 10.7}, "RPBE against r²SCAN+rVV10": {"on_each_member's_sign": {"agree": 4, "disagree": 0}, "on_each_pair's_order": {"agree": 3, "disagree": 2, "too_close_to_tell": 1}, "mean_difference": 0.673, "mean_absolute_difference_as_percent_of_the_mean_size": 68.6, "mean_absolute_difference_in_changes_between_members_as_percent_of_their_mean_size": 87.9}, "ωB97M-V on a cluster against r²SCAN+rVV10": {"on_each_member's_sign": {"agree": 4, "disagree": 0}, "on_each_pair's_order": {"agree": 6, "disagree": 0}, "mean_difference": 0.148, "mean_absolute_difference_as_percent_of_the_mean_size": 15.1, "mean_absolute_difference_in_changes_between_members_as_percent_of_their_mean_size": 22.8}}}, {"quantity": "the reaction energy, in eV", "methods_and_checks": ["Plane-wave PAW DFT on slabs in VASP 6.6.1, with no zero-point terms. A learned potential proposed the structures, r²SCAN+rVV10 converged them, and any other method is a single point on those. Where 17 saddles from the same search were set against experiments, mostly for small molecules on silicon and metals, r²SCAN+rVV10's energy from the gas was off by 0.38 eV on average (70% of their mean size), and too low in 16. Against seven measured activation energies of eliminations from silanes, halodisilanes and germanes in the gas, r²SCAN+rVV10 with zero-point terms was off by 0.18 eV on average (8%), and missed our mark on the changes between like reactions (0.28 eV off, or about 100% of their mean size). On those molecules ωB97M-V (7%) and CCSD(T) (5%) met our marks. The highest step of one atom's removal didn't predict the measured activation energies of eight whole etches of Si and SiO₂, and missed our mark. Three of those, all by halogens or their atoms, had a stage for which no path to a stable product was found, and the other five were off by 0.8 eV on average (about 80%). These checks, and any counts of repeated searches, are from calculations in our DFT code, another code. The quickest 26 of 28 steps that were searched afresh in both codes had the same sort of outcome, though in one a search found only a part of the path. Their r²SCAN+rVV10 barriers and other energies differed by a mean 0.018 eV (under 2%), and by at most 0.05 eV but for two reaction energies (0.13 and 0.28 eV), whose searches probably found different products. The other 2 weren't compared. RPBE has no dispersion term, so can put a state that dispersion binds, as it does a large adsorbed molecule, far too high. The methods' agreement is therefore also counted without it. A value “on a cluster” is a hybrid's on the slab, corrected to the named method on a cluster that is cut from it, and so isn't independent of that hybrid's. A relay comes back unchanged, so it can't change this energy. Any differences here only show which forms of the surface and the product each case's search found."], "members": [{"member": "HF", "note": "Its own record lists a doubt.", "r²SCAN+rVV10": -0.67, "HSE06-D3(BJ)": -0.5, "rev-vdW-DF2": -0.54, "RPBE": -0.17, "ωB97M-V on a cluster": -0.65}, {"member": "H₂O", "r²SCAN+rVV10": -0.67, "HSE06-D3(BJ)": -0.5, "rev-vdW-DF2": -0.54, "RPBE": -0.17, "ωB97M-V on a cluster": -0.65}, {"member": "NH₃", "r²SCAN+rVV10": -0.66, "HSE06-D3(BJ)": -0.5, "rev-vdW-DF2": -0.54, "RPBE": -0.16, "ωB97M-V on a cluster": -0.65}, {"member": "none", "r²SCAN+rVV10": -0.66, "HSE06-D3(BJ)": -0.5, "rev-vdW-DF2": -0.54, "RPBE": -0.16, "ωB97M-V on a cluster": -0.65}], "agreement": {"margin": 0.03, "all methods but RPBE and ωB97M-V on a cluster": {"on_each_member's_sign": {"agree": 4, "disagree": 0}, "on_each_pair's_order": {"agree": 0, "disagree": 0, "too_close_to_tell": 6}}, "all methods": {"on_each_member's_sign": {"agree": 4, "disagree": 0}, "on_each_pair's_order": {"agree": 0, "disagree": 0, "too_close_to_tell": 6}}, "HSE06-D3(BJ) against r²SCAN+rVV10": {"on_each_member's_sign": {"agree": 4, "disagree": 0}, "on_each_pair's_order": {"agree": 0, "disagree": 0, "too_close_to_tell": 6}, "mean_difference": 0.165, "mean_absolute_difference_as_percent_of_the_mean_size": 24.8, "mean_absolute_difference_in_changes_between_members_as_percent_of_their_mean_size": null}, "rev-vdW-DF2 against r²SCAN+rVV10": {"on_each_member's_sign": {"agree": 4, "disagree": 0}, "on_each_pair's_order": {"agree": 0, "disagree": 0, "too_close_to_tell": 6}, "mean_difference": 0.125, "mean_absolute_difference_as_percent_of_the_mean_size": 18.8, "mean_absolute_difference_in_changes_between_members_as_percent_of_their_mean_size": null}, "RPBE against r²SCAN+rVV10": {"on_each_member's_sign": {"agree": 4, "disagree": 0}, "on_each_pair's_order": {"agree": 0, "disagree": 0, "too_close_to_tell": 6}, "mean_difference": 0.5, "mean_absolute_difference_as_percent_of_the_mean_size": 75.2, "mean_absolute_difference_in_changes_between_members_as_percent_of_their_mean_size": null}, "ωB97M-V on a cluster against r²SCAN+rVV10": {"on_each_member's_sign": {"agree": 4, "disagree": 0}, "on_each_pair's_order": {"agree": 0, "disagree": 0, "too_close_to_tell": 6}, "mean_difference": 0.015, "mean_absolute_difference_as_percent_of_the_mean_size": 2.3, "mean_absolute_difference_in_changes_between_members_as_percent_of_their_mean_size": null}}}]}